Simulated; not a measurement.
{"formula": "CdTiO3", "space_group": "Pmc2_1", "property": "spin–orbit splittings at the band edges", "method": {"name": "r²SCAN with spin–orbit coupling", "program": "dft", "known_error": "In our tests on 11 semiconductors with no atom heavier than tellurium, r²SCAN's split-off energies were typically 5% under the measured ones (in Carrier and Wei, arXiv:cond-mat/0403409), while its gaps are usually too narrow, and its spin splittings have had only one test against measurement (Sakano et al., arXiv:1205.3005)."}, "notes": ["The bands, and so the gap, were made self-consistent with spin–orbit coupling, with no atom moved.", "The remaining notes are on the crystal's structure and ground state.", "A real form can lie above another if it is made at high pressure or temperature. DFT can also misrank two forms, as r²SCAN puts rutile above anatase, and hcp Co above bcc.", "The gap in r²SCAN is typically 20 to 30% too narrow, by our tests."], "caution": "The crystal's structure or ground state is in some doubt; see the notes after the results.", "values": {"r²SCAN_gap_without_the_coupling_eV": 2.83, "r²SCAN_gap_with_the_coupling_eV": 2.82, "valence_top_at": "Γ", "conduction_bottom_at": "Γ", "valence_spin_splitting_meV": 0, "valence_spin_splitting_coefficient_α_eV_Å": "under 0.05", "conduction_spin_splitting_meV": 0, "conduction_spin_splitting_coefficient_α_eV_Å": "under 0.05"}, "measured": ["Measured on CdTiO3 (phase not stated): band gap 2.8 eV."], "structure": {"cell": {"a": 7.612, "b": 5.32, "c": 5.442}, "sites": [["Cd", "2a", 0, 0.2372, 0], ["Cd", "2b", 0.5, 0.2537, 0.0816], ["Ti", "4c", 0.2493, 0.2549, 0.5315], ["O", "2a", 0, 0.3424, 0.5796], ["O", "2b", 0.5, 0.1605, 0.5208], ["O", "4c", 0.2014, 0.0516, 0.2541], ["O", "4c", 0.2971, 0.4505, 0.8487]], "relaxed_in": "r²SCAN", "starting_structure": "a calculated one from the Materials Project"}, "ground_state": {"method": "r²SCAN", "program": "dft", "energy_above_hull_meV_per_atom": 26, "magnetic_order": "none"}, "notes_on_the_results": {"notes": ["Without the coupling, neither edge is a threefold level that lies clear of the other bands, so no split-off energy is given.", "Spins at the valence edge: the band's two branches lie within 1 meV of each other. Near Γ they have no splitting that is linear in k, or one with a coefficient under 0.05 eV Å. The fit gives about 0.007, which is too small to be resolved here.", "Spins at the conduction edge: the band's two branches lie within 1 meV of each other. Near Γ they have no splitting that is linear in k, or one with a coefficient under 0.05 eV Å. The fit gives about 0.018, which is too small to be resolved here.", "The remaining notes are on the crystal's structure and ground state.", "The crystal lies 26 meV per atom above another structure of this formula, one from the Materials Project in space group R-3."]}, "run_times": {"this_property": ["r²SCAN+SOC single point with band energies (20 atoms, 36 k-points, with a search for the band edges over many further k-points): 73 s on 16 vCPUs (AMD EPYC)."]}}